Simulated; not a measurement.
{"formula": "Ba2Cu3RhF12", "space_group": "R-3m", "property": "magnetic ordering temperature, exchange couplings and magnons", "method": {"name": "r²SCAN linear response, with a classical Monte Carlo", "program": "The DFT code and UppASD 6.0.2", "known_error": "Our tests had too few crystals with such spins to give its error, but a weak ferromagnet's temperature can be over ten times too high."}, "notes": ["These values belong to the calculated collinear order, which may well not be the real one, and another order would have others.", "The spins are turned slightly, with all the electrons free to relax, and the energy is mapped on E = −Σ J e·e over pairs of unit vectors, so a positive J favours parallel spins.", "The response is on a k-mesh of 392 points, with 192 empty bands and a smearing of 0.1 eV.", "The response leaves out the U with which the crystal was relaxed.", "The Curie–Weiss temperature is much rougher than an ordering temperature, and can have the wrong sign where couplings compete.", "The remaining notes are on the crystal's structure and ground state.", "r²SCAN+U can choose the wrong magnetic order, or give one to a crystal that really has none."], "caution": "Some of these results are doubtful; see the notes after them.", "values": {"curie_temperature_K": null}, "structure": {"cell": {"a": 5.849, "c": 26.5}, "sites": [["Ba", "6c", 0, 0, 0.3835], ["Cu", "9d", 0.5, 0, 0.5], ["Rh", "3a", 0, 0, 0], ["F", "18h", 0.1578, 0.8422, 0.2045], ["F", "18h", 0.1658, 0.8342, 0.9608]], "relaxed_in": "r²SCAN+U (U = 3 eV on Cu)", "starting_structure": "a calculated one from the Alexandria database"}, "ground_state": {"method": "r²SCAN+U", "program": "dft", "energy_above_hull_meV_per_atom": 135, "magnetic_order": "ferromagnetic", "kind_of_order_is_decided_in_this_method": false}, "notes_on_the_results": {"notes": ["This response gave KCuF₃ over four times its measured temperature, so for a fluoride with spins on Cu none of the figures below is given as a value.", "An oxide or a halide without a gap is often a false metal, whose couplings can be far from the real crystal's.", "In this calculation it is a metal. Its spins are Cu 0.66 μB, with what they induce around them.", "The chief couplings in meV, each with the first atom's number of such neighbours: Cu–Cu +4.38 (4 at 2.92 Å), −0.16 (4 at 5.07 Å), +0.98 (2 at 5.85 Å), −0.11 (4 at 5.85 Å).", "All of one atom's couplings add up to: Cu +18.4 meV. The model fades them out between 7 and 14 Å, and each sum is of the faded ones, though the chief couplings are given whole.", "In the model this order is stable against every small turn, so no spiral, canting or other order lies lower.", "In a classical Monte Carlo (UppASD) it orders at 30 K, against 71 K in mean field. In one direction its order has next to no stiffness, since its layers or chains are hardly coupled or since couplings cancel, and a lone layer or chain of such spins never quite orders. So the Monte Carlo's figure is only an estimate: the temperature at which the order spreads across the finite sample that was simulated, or across one of its layers. Whether and where the real crystal orders would depend on its anisotropy and on quantum fluctuations, which are left out. The Curie–Weiss temperature is +71 K.", "Magnons, by UppASD's linear spin-wave theory without anisotropy: their band is 89 meV wide, and the stiffness D of ħω = Dq² is 25 meV Å², the geometric mean of three principal values that run from 0.79 to 140. That is an exchange stiffness A of 0.08 pJ/m. The higher magnons would be broadened by the electrons' spin flips. The model holds these small moments at a fixed size, so its magnons may be far off.", "The remaining notes are on the crystal's structure and ground state.", "The magnetic order is undecided, since the lowest states are too close to rank with confidence.", "The ground state's Fermi level lies less than 0.1 eV above a gap of about 0.8 eV, with 1 electron between them for every 18 atoms, and about 0.4 eV below a gap of about 1.5 eV, with 2 holes between them for every 18 atoms.", "The crystal comes out as a metal with its U, which suits insulators: a U favours moments, and an order of charges or orbitals that would open a gap can be missed."]}, "run_times": {"this_property": ["r²SCAN single point (18 atoms, 64 k-points, spin-polarised, light settings): 37 s on 4 vCPUs (AMD EPYC).", "r²SCAN single point with exchange couplings (18 atoms, 392 k-points, spin-polarised): 20 min on 16 vCPUs (AMD EPYC).", "UppASD, classical Heisenberg Monte Carlo temperature scan with the model's ground state and spin waves (3 spins and 201 couplings per cell, supercells of some thousands of spins): 56 s on 16 vCPUs (AMD EPYC).", "Together these used 5.5 vCPU-hours."]}}